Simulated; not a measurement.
{"material": "amorphous SiO₂/largely crystalline HfO₂ with an oxide layer of Nd, at 3.6×10¹⁴ cations/cm²", "family": "thinner and thicker dipole layers between amorphous silica and largely crystalline hafnia", "design": {"dopant": "Nd", "codopant": null, "share": 50, "cations": 4}, "added_cations_1e14_per_cm2": {"Nd": 3.63}, "method": "Learned potentials made this structure. NEP89 quenched the two films, and PET-MAD relaxed them, and then, with every mass set to 25 u, melted the middle of the stack at 5000 K, held it at 3200 K for 4.5 ps, cooled it to 1400 K in 9 ps and then to 100 K, and relaxed it. r²SCAN in our DFT code at 500 eV (PAW, Γ point, dipole correction) then relaxed it for up to 12 steps, towards 0.12 eV/Å. Atoms tagged 0 stayed where the potentials put them, and those tagged 2 moved as one body. The undoped stacks' and crystalline oxides' values were calculated beforehand in our DFT code, with the same PAW files. A threshold shift is the vacuum step of a blank, which is the same stack with a layer of HfO₂, less this stack's. The learned potential is poor for open 4f shells, so it melted La in place of Nd, and only the DFT relaxation tells the two apart. There Nd is trivalent, with its 4f electrons held in the core, so their levels are left out of the gap. The blank's layer has as many cations as this one. What HSE06 adds to the blank is taken from a blank with eight. No cell was tested for whether bonds still join the silica to the hafnia.", "check_against_measurements": "At this dose the method failed its check. With La, Al and Y, mean shifts from the blank were 0.165 V off, where predicting no shift gives 0.166, though the three came out in the measured order. From the stack with no layer, which wasn't the check's zero, they were 0.05 V off. The measured values were interpolated or scaled from other doses, and the other elements and quantities are unchecked at this one. No measured shift was compared for Nd.", "limits": "There is no silicon channel, gate metal or fixed charge, and the layer was put at the interface by hand. The potentials have no explicit long-range electrostatics. PET-MAD's energies favour large dipoles more than r²SCAN's do, so it probably exaggerates differences between layers. The slab's free faces can set its gap. The melt's height is fixed by an assumed volume for each oxide, which the added thickness mostly repeats.", "note": "This is one small glass. Its step scatters from glass to glass by 0.6 to 1.2 V, depending on the layer, so only the mean of many is a prediction. A state's shares are as our DFT code divides it among the atoms, and another division would give other shares.", "caution": "Some of these results are doubtful; see the notes after them.", "zero_of_the_shifts": "The blank only adds HfO₂ to HfO₂, which should shift nothing, yet its vacuum step lies 0.21 ± 0.05 V from that of the stack with no layer, for an unknown cause. So the zero of these shifts is unsure by about that much, and those from the blank were mostly more negative than the measured ones.", "threshold_shift_of_all_cells_V": {"mean": -0.3, "standard_error": 0.073, "cells": 127, "mean_from_the_stack_with_no_layer": -0.086}, "r2SCAN": {"vacuum_step_hafnia_less_silica_eV": 0.82, "slab_gap_eV": 2.271, "highest_filled_state_shares": {"Si": 0.0, "O": 0.95, "Hf": 0.05, "Nd": 0.0}, "lowest_empty_state_shares": {"Si": 0.51, "O": 0.49, "Hf": 0.0, "Nd": 0.0}, "threshold_shift_V": -2.984, "largest_force_left_eV_per_angstrom": 0.068, "dopants": {"Nd": {"effective_coordination_number": 5.31, "oxygen_bond_angstrom": 2.366, "share_of_its_oxygens_on_Si": 0.4, "share_of_its_oxygens_on_Hf": 0.75}}, "Si_O_Si_bridges": 42, "oxygens_on_one_Si": 11, "O_O_bonds": 0}, "structure_from_the_learned_potentials": {"cell_angstrom": [10.5, 10.5, 28.0], "elements": "Si Si O O Si O Si O O O O O Si O O O Si O O O O Si O O Si O O O O O Si O O O O O O Si O O Si O O O Si O O O O O O Si O Si O O O Si O Si Si O Si Si Si Si Si O Si O Si O O O O Hf O Hf O O Hf O O Hf Hf Hf O Hf Hf O Hf O O O O O O O O Hf Hf O O O Hf Hf O Hf O O O O O Hf O O Hf Hf O O O Hf O O O O O Hf O O O Hf Hf O O O O Hf Hf Hf O O O O O O O O Nd O Nd Nd Nd O", "tags": "1110110010101001010011110011100110001110111001110010000001111010000001102221222211111211211112222121222122122211211222111121112111222122112121211111111111", "positions_angstrom": [[8.98, 8.544, 11.307], [9.761, 3.882, 11.68], [9.588, 7.747, 9.981], [8.092, 8.083, 7.82], [0.165, 2.639, 9.124], [10.095, 7.977, 12.326], [3.524, 4.917, 7.846], [3.116, 3.634, 6.902], [2.509, 8.292, 9.95], [4.098, 6.416, 5.354], [4.778, 3.278, 11.234], [0.769, 2.7, 5.925], [2.408, 0.272, 12.418], [2.774, 8.664, 6.324], [2.64, 6.227, 7.487], [7.162, 2.988, 9.918], [5.498, 5.743, 5.986], [0.187, 3.82, 10.266], [1.29, 6.825, 5.398], [4.812, 10.078, 5.918], [4.979, 8.772, 10.627], [4.49, 4.782, 10.723], [10.462, 4.848, 12.719], [6.026, 9.808, 12.842], [6.309, 0.128, 6.112], [5.06, 5.32, 7.493], [5.742, 7.254, 12.968], [3.703, 5.681, 11.739], [3.451, 4.667, 9.432], [6.863, 2.955, 7.556], [2.055, 2.389, 6.881], [5.667, 1.233, 9.823], [6.248, 6.637, 15.512], [10.346, 6.828, 7.739], [1.585, 2.335, 8.439], [8.13, 5.674, 8.834], [0.8, 0.354, 12.051], [6.562, 0.582, 13.712], [6.548, 1.74, 12.448], [6.619, 6.899, 5.93], [9.979, 0.903, 11.379], [10.126, 1.29, 9.794], [6.344, 4.829, 13.775], [3.594, 10.123, 8.353], [2.75, 7.057, 6.093], [8.389, 4.682, 11.264], [5.956, 5.332, 10.238], [7.439, 8.106, 11.311], [6.418, 1.572, 5.353], [9.166, 7.465, 5.498], [8.935, 10.165, 11.295], [3.431, 10.082, 6.747], [10.021, 4.987, 5.988], [7.791, 7.989, 6.213], [2.642, 0.963, 6.383], [6.151, 4.342, 5.379], [6.517, 0.387, 7.697], [6.773, 6.353, 13.995], [2.764, 1.678, 13.107], [3.598, 9.465, 9.941], [5.987, 2.258, 11.086], [9.66, 3.036, 7.908], [7.428, 4.748, 9.992], [9.029, 7.041, 8.66], [10.364, 6.546, 6.128], [6.956, 3.012, 5.922], [6.589, 1.735, 8.583], [8.534, 3.008, 5.526], [9.867, 3.431, 6.333], [9.502, 2.318, 12.07], [5.973, 8.514, 11.916], [7.341, 9.453, 5.66], [5.949, 7.393, 22.641], [8.341, 9.142, 20.634], [3.141, 0.392, 22.588], [8.215, 5.647, 18.528], [5.62, 2.143, 20.83], [9.758, 0.389, 21.119], [5.948, 0.393, 22.641], [3.092, 9.144, 20.631], [2.157, 9.133, 15.378], [6.913, 0.513, 18.74], [3.8, 8.111, 15.786], [3.27, 2.269, 18.58], [5.598, 0.626, 17.123], [7.093, 9.142, 22.218], [0.452, 7.919, 15.215], [8.257, 2.18, 18.468], [4.507, 7.393, 21.114], [1.487, 9.02, 17.29], [0.116, 7.666, 17.318], [2.608, 9.494, 13.374], [6.983, 7.245, 18.367], [5.62, 5.642, 20.829], [3.091, 2.144, 20.632], [0.699, 0.389, 22.644], [3.091, 5.646, 20.632], [8.322, 6.69, 13.867], [8.389, 3.894, 22.593], [10.292, 6.657, 13.791], [1.844, 5.64, 22.219], [5.948, 3.894, 22.643], [0.369, 9.141, 20.831], [4.324, 0.582, 18.824], [7.094, 5.642, 22.219], [1.844, 2.14, 22.219], [1.625, 0.586, 15.478], [7.093, 2.142, 22.219], [0.699, 3.891, 22.647], [3.14, 3.892, 22.587], [9.543, 7.436, 19.024], [4.204, 7.206, 18.872], [8.341, 2.144, 20.635], [2.695, 2.357, 14.977], [1.82, 3.62, 18.33], [3.141, 7.393, 22.59], [9.757, 7.39, 21.119], [4.508, 3.894, 21.115], [1.222, 3.589, 15.482], [7.119, 4.094, 18.069], [9.445, 5.724, 16.852], [3.13, 5.531, 18.464], [0.369, 5.641, 20.832], [4.346, 3.845, 18.999], [1.763, 6.65, 13.262], [9.051, 9.039, 16.932], [0.368, 2.141, 20.834], [5.266, 7.447, 17.125], [6.187, 9.261, 17.048], [9.563, 3.972, 19.007], [0.701, 7.39, 22.644], [1.846, 9.139, 22.218], [9.757, 3.89, 21.12], [5.523, 0.931, 14.895], [8.39, 7.393, 22.594], [8.39, 0.391, 22.592], [4.298, 5.533, 16.843], [7.914, 9.249, 18.553], [4.508, 0.394, 21.116], [0.273, 4.135, 17.164], [5.619, 9.143, 20.828], [9.381, 0.42, 18.934], [8.341, 5.645, 20.634], [3.96, 2.06, 16.675], [3.194, 0.164, 10.968], [3.937, 3.847, 14.599], [8.085, 0.441, 14.189], [7.102, 1.889, 16.743], [3.747, 6.035, 14.203], [1.427, 6.056, 17.548], [5.91, 3.822, 15.901], [1.637, 6.607, 10.998], [9.67, 0.476, 15.791], [9.66, 2.441, 16.964]]}, "structure_after_r2SCAN": {"cell_angstrom": [10.5, 10.5, 28.0], "elements": "Si Si O O Si O Si O O O O O Si O O O Si O O O O Si O O Si O O O O O Si O O O O O O Si O O Si O O O Si O O O O O O Si O Si O O O Si O Si Si O Si Si Si Si Si O Si O Si O O O O Hf O Hf O O Hf O O Hf Hf Hf O Hf Hf O Hf O O O O O O O O Hf Hf O O O Hf Hf O Hf O O O O O Hf O O Hf Hf O O O Hf O O O O O Hf O O O Hf Hf O O O O Hf Hf Hf O O O O O O O O Nd O Nd Nd Nd O", "tags": "1110110010101001010011110011100110001110111001110010000001111010000001102221222211111211211112222121222122122211211222111121112111222122112121211111111111", "positions_angstrom": [[8.98, 8.53, 11.29], [9.767, 3.938, 11.624], [9.635, 7.755, 9.954], [8.092, 8.083, 7.82], [0.157, 2.64, 9.117], [10.061, 7.92, 12.306], [3.524, 4.917, 7.846], [3.116, 3.634, 6.902], [2.433, 8.385, 10.016], [4.098, 6.416, 5.354], [4.754, 3.343, 11.24], [0.769, 2.7, 5.925], [2.39, 0.499, 12.253], [2.774, 8.664, 6.324], [2.64, 6.227, 7.487], [7.105, 3.061, 9.899], [5.498, 5.743, 5.986], [0.176, 3.853, 10.211], [1.29, 6.825, 5.398], [4.812, 10.078, 5.918], [4.961, 8.844, 10.541], [4.432, 4.843, 10.724], [10.499, 4.99, 12.557], [6.203, 9.882, 12.665], [6.309, 0.128, 6.112], [5.06, 5.32, 7.493], [5.698, 7.358, 12.825], [3.594, 5.809, 11.643], [3.451, 4.62, 9.406], [6.863, 2.955, 7.556], [2.055, 2.389, 6.881], [5.696, 1.247, 9.841], [6.112, 6.818, 15.344], [10.346, 6.828, 7.739], [1.585, 2.335, 8.439], [8.13, 5.674, 8.834], [0.796, 0.377, 11.888], [6.612, 0.645, 13.628], [6.592, 1.84, 12.412], [6.619, 6.899, 5.93], [9.928, 0.931, 11.344], [10.019, 1.318, 9.754], [6.299, 4.943, 13.665], [3.594, 10.123, 8.353], [2.75, 7.057, 6.093], [8.367, 4.705, 11.254], [5.915, 5.395, 10.246], [7.435, 8.098, 11.135], [6.418, 1.572, 5.353], [9.166, 7.465, 5.498], [8.922, 10.158, 11.302], [3.431, 10.082, 6.747], [10.021, 4.987, 5.988], [7.791, 7.989, 6.213], [2.642, 0.963, 6.383], [6.151, 4.342, 5.379], [6.517, 0.387, 7.697], [6.718, 6.465, 13.868], [2.61, 1.979, 12.832], [3.554, 9.514, 9.935], [5.964, 2.331, 11.073], [9.66, 3.036, 7.908], [7.383, 4.793, 10.004], [9.029, 7.041, 8.66], [10.364, 6.546, 6.128], [6.956, 3.012, 5.922], [6.589, 1.735, 8.583], [8.534, 3.008, 5.526], [9.867, 3.431, 6.333], [9.533, 2.374, 12.045], [6.005, 8.591, 11.772], [7.341, 9.453, 5.66], [5.683, 7.706, 22.284], [8.075, 9.455, 20.277], [2.875, 0.705, 22.232], [8.009, 6.003, 18.179], [5.354, 2.456, 20.473], [9.492, 0.702, 20.762], [5.682, 0.706, 22.284], [2.826, 9.457, 20.275], [1.991, 9.456, 15.136], [6.662, 0.848, 18.407], [3.596, 8.418, 15.595], [2.992, 2.55, 18.228], [5.335, 0.904, 16.789], [6.826, 9.455, 21.862], [0.322, 8.232, 14.983], [7.94, 2.537, 18.11], [4.241, 7.706, 20.758], [1.124, 9.542, 16.998], [-0.093, 8.025, 17.048], [2.675, 9.766, 13.24], [6.736, 7.554, 18.15], [5.354, 5.955, 20.472], [2.825, 2.457, 20.275], [0.433, 0.702, 22.288], [2.825, 5.959, 20.275], [8.253, 6.817, 13.704], [8.123, 4.206, 22.236], [10.209, 6.638, 13.91], [1.578, 5.953, 21.862], [5.682, 4.207, 22.286], [0.103, 9.454, 20.474], [4.043, 0.876, 18.461], [6.828, 5.955, 21.863], [1.578, 2.453, 21.862], [1.443, 0.939, 15.161], [6.827, 2.454, 21.863], [0.433, 4.204, 22.29], [2.873, 4.205, 22.231], [9.314, 7.701, 18.696], [3.944, 7.493, 18.556], [8.075, 2.457, 20.278], [2.409, 2.776, 14.65], [1.571, 3.909, 17.928], [2.875, 7.706, 22.234], [9.49, 7.703, 20.763], [4.242, 4.206, 20.758], [0.909, 4.036, 15.102], [6.866, 4.49, 17.757], [9.274, 6.094, 16.378], [2.87, 5.817, 18.145], [0.103, 5.953, 20.476], [4.08, 4.125, 18.628], [1.667, 6.832, 13.297], [8.776, 9.234, 16.639], [0.102, 2.454, 20.478], [5.07, 7.725, 16.895], [5.949, 9.528, 16.821], [9.315, 4.334, 18.643], [0.434, 7.703, 22.287], [1.579, 9.452, 21.862], [9.49, 4.203, 20.763], [5.415, 0.887, 14.675], [8.124, 7.706, 22.237], [8.124, 0.704, 22.235], [4.015, 5.862, 16.506], [7.621, 9.562, 18.222], [4.242, 0.707, 20.76], [-0.002, 4.458, 16.832], [5.353, 9.456, 20.472], [9.136, 0.756, 18.444], [8.075, 5.958, 20.278], [3.711, 2.382, 16.297], [3.221, 0.316, 10.854], [3.688, 4.198, 14.306], [8.096, 0.581, 14.2], [6.716, 2.303, 16.467], [3.714, 6.405, 14.025], [1.171, 6.397, 17.297], [5.581, 4.152, 15.733], [1.47, 6.72, 11.086], [9.682, 0.693, 15.854], [9.354, 2.806, 16.619]]}, "notes_on_the_results": {"known_limit": "Where our DFT code holds a lanthanide's 4f shell in the core, it uses pslibrary's PAW files with an added f projector. That projector was set by agreement with VASP, so a repeat in VASP isn't wholly independent. "}, "run_times": ["melt and quench of 2 cells with the learned potential PET-MAD, 64 runs (154 atoms): 2,499 to 5,071 s each on 4 vCPUs (AMD EPYC, Intel Xeon).", "r²SCAN relaxation in our DFT code, 127 runs (154 atoms): 107 to 627 s each on 16 vCPUs (AMD EPYC, Intel Xeon).", "HSE06 single point in our DFT code, 4 runs (154 atoms): 523 to 857 s each on 16 vCPUs (AMD EPYC, Intel Xeon)."]}